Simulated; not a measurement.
{"formula": "CeIr2P2", "space_group": "P4/nmm", "property": "magnetic ground state among collinear orders", "method": {"name": "r²SCAN", "program": "dft", "known_error": "On compounds of Ce, Yb and the actinides in our tests, it told rightly whether a magnet has a net moment or is an antiferromagnet in 29 of 41, and gave moments to 30 of 43 that have no magnetic order."}, "notes": ["The moments are spins alone, and a site's is that within a sphere whose radius is about 0.4 of its atom's shortest bond.", "The values with spin–orbit coupling rest on a further run, with no atom moved and the spins started along c. All the others leave it out. A small change in Ce's spin doesn't show that the coupling matters little.", "r²SCAN leaves the 4f electron of trivalent Ce at the Fermi level, which can make an insulator a metal. A partly filled 4f shell has several states in r²SCAN, and a calculation can end in one that is up to 0.1 eV per atom above the lowest.", "r²SCAN can give a metal moments that are too large, or that the real one lacks, and can choose the wrong order.", "The moment on Ce is the spin alone, without the orbital moment, which opposes the spin and is usually larger."], "caution": "Some of these results are doubtful; see the notes after them.", "values": {"magnetic_order": "antiferromagnetic", "kind_of_order_is_decided_in_this_method": true, "net_moment_μB_per_formula_unit": 0.0, "site_moments_μB": {"Ce": [0.69, -0.69]}, "with_spin_orbit": {"sizes_of_spin_moments_μB": {"Ce": 0.65}}, "without_it_on_the_same_k_points": {"sizes_of_spin_moments_μB": {"Ce": 0.7}}, "list_of_orders": [{"order": "the ground state's order (spins opposed in all of the Ce–Ce pairs at 4.16 Å, half at 5.48 Å and half at 5.73 Å)", "energy_meV_per_magnetic_atom": -27}, {"order": "spins opposed in none of the Ce–Ce pairs at 4.16 Å, all at 5.48 Å and all at 5.73 Å", "energy_meV_per_magnetic_atom": -24}, {"order": "spins opposed in none of the Ce–Ce pairs at 4.16 Å, none at 5.48 Å and all at 5.73 Å", "energy_meV_per_magnetic_atom": -22}, {"order": "spins opposed in half of the Ce–Ce pairs at 4.16 Å, half at 5.48 Å and half at 5.73 Å", "energy_meV_per_magnetic_atom": -13.6}, {"order": "parallel spins", "energy_meV_per_magnetic_atom": 0}]}, "structure": {"origin_choice": 2, "cell": {"a": 4.164, "c": 9.533}, "sites": [["Ce", "2c", 0.25, 0.25, 0.258], ["Ir", "2a", 0.75, 0.25, 0], ["Ir", "2c", 0.25, 0.25, 0.6126], ["P", "2b", 0.75, 0.25, 0.5], ["P", "2c", 0.25, 0.25, 0.8601]], "relaxed_in": "r²SCAN", "starting_structure": "a calculated one from the Materials Project"}, "ground_state": {"method": "r²SCAN", "program": "dft", "energy_above_hull_meV_per_atom": 11}, "notes_on_the_results": {"notes": ["By their coarse meshes of k-points, the list's energies can be several meV off.", "By an estimate, a mixture with Ce₄Ir₈P₇ (structure by analogy, space group P2_1/m), which is not calculated here, lies about 53 meV per atom below the lowest calculated mixture of competing phases, and the energy above the hull is measured from there. Such an estimate is often off by about 5 meV per atom. The estimate rests on a stored DFT result in the DFT code's r²SCAN.", "Spins are opposed in all of the Ce–Ce pairs at 4.16 Å and in half at 5.47 Å. The spins form alternating (110) layers, 2.9 Å apart.", "This is the lowest state found from seven collinear starts. The list's distances and energies, per Ce, are from rougher runs with fewer k-points, on the structure relaxed from parallel spins. With the two compared states relaxed and with the full k-points, this state lies 27 meV per Ce below parallel spins. The list leaves out further states, from −2.3 up."]}}